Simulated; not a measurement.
{"title": "CHF₃ breaking its C–F bond, on bare Au(111)", "sort": "an etchant's dissociation", "process": "chemical etching, by neutral molecules or atoms in a vacuum, with no ions, light or solvent", "equation": "the surface + CHF₃(g) → CHF₂ (on 1 Au) + F (on 2 Au)", "notation": "A star marks an atom that is bound to the rest of the solid, a dot a dangling bond, and (g) one molecule or atom in the gas.", "surface": "bare Au(111).", "molecules": ["CHF₃, trifluoromethane"], "series": [{"series": "A molecule breaks one of its bonds on a bare surface (the surface: bare Au(111))", "what_changes": "the etchant", "here": "CHF₃"}, {"series": "A molecule breaks one of its bonds on a bare surface (the etchant: CHF₃)", "what_changes": "the surface and its site", "here": "bare Au(111)"}], "method": {"slab": "The slab was cut from the bulk crystal, with 4 atomic layers. The lowest 2 are held at the bulk's places. For this record DFT relaxed all but the 32 held atoms of the slab's 64 (Au₆₄), in a periodic cell of 11.60 by 11.60 Å at 120° (1.16 nm²) that is 25 Å high.", "dft": "Plane-wave PAW DFT, with a cutoff of 570 eV (around which the plane waves fade out), a 4×4 mesh of k-points shifted from Γ by 0.5 and 0.5 of a step, Gaussian smearing of 0.2 eV and a dipole correction. Each gas is one molecule in a box, at the same cutoff. Structures were converged on r²SCAN+rVV10's own forces, to 0.03 eV/Å unless a doubt says otherwise, by our optimiser, in which a learned potential only chooses the next point. Each energy is then a single point with a search for lower electronic states, magnetic ones included. The values in rev-vdW-DF2 and RPBE are such single points on r²SCAN+rVV10's structures, and not those methods' own minima or saddles. RPBE has no dispersion term, so can put a state that dispersion binds, as it does a large adsorbed molecule, far too high.", "search": "Paths were searched with the potential PET-MAD (PET-MAD-S 1.6, learned from r²SCAN without spin), with D3(BJ) added. From 2 choices of reacting atoms it relaxed 109 poses with the bonds half made, tried to climb from 19 of them to saddles, and drove the bonds from 10 other starts, and found 29 paths, repeats included. The choices were of these sorts: with only F drawn to Au; with F drawn to Au and C to Au. 6 of the lowest paths were then tried in DFT. The record gives one that runs downhill from the gas if there is one, and otherwise the lowest, preferring those without side reactions. Each saddle has a negative curvature in DFT, and was followed down on both sides. A lower path, or another reaction altogether, may exist. Any barrier between the gas and the path's start wasn't searched for in DFT. Beside those counts, a second search from 34 new starts, with another learned potential, offered DFT two further paths. The lowest product was sought from poses of the whole gas, and then by 414 relaxations in another learned potential, with the fragments set down at random sites or as in like cases' products. DFT relaxed 4 of the forms that those searches gave. The times that are listed leave out those searches' runs on the potentials.", "zero_point_terms": "They are harmonic, from the vibrations of 7 atoms at and around the reacting bonds, with all the others held.", "warnings": "The optimiser's points go through the program's interface for dynamics, which can warn of a trajectory's energy whenever the search jumps to an unrelated structure. A real change of electronic state at a given structure shows against its single point, and is then listed as a doubt."}, "known_errors": ["This sort of step hasn't been checked against measurements. Where 17 saddles from the same search were set against experiments, mostly for small molecules on silicon and metals, r²SCAN+rVV10's energy from the gas was off by 0.38 eV on average (70% of their mean size), and too low in 16. In a related check of 14 measured bonds of H, O, Cl and I atoms to metals, r²SCAN+rVV10 overbound by a mean 12% (28% in the four with a halogen), where RPBE erred by 5%.", "In a random 44 steps with a whole barrier, a harder search from another seed moved that by a mean 0.04 eV (3%), and lowered no highest saddle by over 0.05 eV, but in two it found only a barrier 0.3 or 0.5 eV (5 or 48%) higher. Of eight with a partial or stray path, it lowered one by 1.05 eV (75% of those barriers' mean). Of 11 with no barrier, it gave a saddle in one. ", "Energies are electronic ones, extrapolated to no smearing, with no zero-point, thermal or entropy terms and no spin–orbit coupling. They hold for this slab and coverage, and the slab's size wasn't varied for this case."], "doubts": ["The slab lacks the real face's herringbone reconstruction.", "Some of these results are doubtful; see the notes after them."], "reacting_bonds": {"mechanism_searched": "One C–F bond parts. The halves were drawn towards open atoms of the surface, but are free to end anywhere, or to part further.", "site_and_mechanism": "with F drawn to Au and C to Au", "bonds_to_break": ["F67–C65"], "pairs_that_the_search_drew_together": ["Au49–F67", "Au50–C65"]}, "outcome": "One saddle was found on the path. The lowest product found with no other bond of the gas parted is another form of CHF₂ (on 1 Au) + F (on 2 Au).", "values": [{"quantity": "barrier", "definition": "The energy of the saddle less that of the path's start.", "eV": {"r²SCAN+rVV10": 2.54, "rev-vdW-DF2": 2.54, "RPBE": 2.96}, "agreement": "The slab's 2 methods with dispersion span 0.00 eV, or 0% of r²SCAN+rVV10's value.", "zero_point_term_to_add_eV": {"r²SCAN+rVV10": -0.09}}, {"quantity": "saddle's energy from the gas", "definition": "The energy of the saddle less that of the reactants apart. It's negative where the saddle lies below the gas's level.", "eV": {"r²SCAN+rVV10": 2.31, "rev-vdW-DF2": 2.4, "RPBE": 3.09}, "agreement": "The slab's 2 methods with dispersion agree on the sign, and span 0.09 eV, or 4% of r²SCAN+rVV10's value. RPBE, without dispersion, has the same sign as r²SCAN+rVV10.", "zero_point_term_to_add_eV": {"r²SCAN+rVV10": -0.09}}, {"quantity": "reverse barrier", "definition": "The energy of the saddle less that of the path's end.", "eV": {"r²SCAN+rVV10": 1.09, "rev-vdW-DF2": 0.95, "RPBE": 0.9}, "agreement": "The slab's 2 methods with dispersion span 0.14 eV, or 13% of r²SCAN+rVV10's value.", "zero_point_term_to_add_eV": {"r²SCAN+rVV10": -0.03}}, {"quantity": "largest rise", "definition": "Each method's own largest rise from one state to a later one, between the reactants and the products, among the states that it calculated. In r²SCAN+rVV10 it's from the path's start to the saddle.", "eV": {"r²SCAN+rVV10": 2.54, "rev-vdW-DF2": 2.54, "RPBE": 3.09}, "agreement": "The slab's 2 methods with dispersion span 0.00 eV, or 0% of r²SCAN+rVV10's value.", "zero_point_term_to_add_eV": {"r²SCAN+rVV10": -0.09}}, {"quantity": "adsorption energy", "definition": "The energy of the path's start less that of the reactants apart. It's negative where the gas binds, before it reacts. Only places near the reacting sites were searched.", "eV": {"r²SCAN+rVV10": -0.22, "rev-vdW-DF2": -0.14, "RPBE": 0.13}, "agreement": "The slab's 2 methods with dispersion agree on the sign, and span 0.08 eV, or 36% of r²SCAN+rVV10's value. RPBE, without dispersion, has the opposite sign to r²SCAN+rVV10.", "zero_point_term_to_add_eV": {"r²SCAN+rVV10": 0.0}}, {"quantity": "reaction energy", "definition": "The energy of the path's end less that of the reactants apart. It's negative where the step releases energy. The product is the minimum in which this path ends, and may not be the lowest.", "eV": {"r²SCAN+rVV10": 1.22, "rev-vdW-DF2": 1.45, "RPBE": 2.19}, "agreement": "The slab's 2 methods with dispersion agree on the sign, and span 0.23 eV, or 19% of r²SCAN+rVV10's value. RPBE, without dispersion, has the same sign as r²SCAN+rVV10.", "zero_point_term_to_add_eV": {"r²SCAN+rVV10": -0.07}}, {"quantity": "reaction energy to the lowest product found", "definition": "The energy of the same bond's splitting, to the lowest product of a separate search over sites and conformers, which a learned potential proposed and DFT relaxed. No path to that product was calculated. This case's series take this value. In it C65 is bonded to H66, F69, F68 and Au50; F67 is bonded to Au61 and Au49.", "eV": {"r²SCAN+rVV10": 1.01, "rev-vdW-DF2": 1.26, "RPBE": 2.03}, "agreement": "The slab's 2 methods with dispersion agree on the sign, and span 0.25 eV, or 25% of r²SCAN+rVV10's value. RPBE, without dispersion, has the same sign as r²SCAN+rVV10."}], "rate_constants": {"about": "log₁₀ of rates in s⁻¹ over one saddle at one site, by harmonic transition-state theory. Each takes its method's energies, and r²SCAN+rVV10's quantum vibrations of the atoms that the zero-point terms cover, with those under 50 cm⁻¹ raised to that. The spread is that of the methods with dispersion. It isn't the whole error, since tunnelling, other paths, anharmonic motion and the other atoms' entropy are left out. None is given where a barrier is too low for the theory, or from a molecule that the method binds by under 3kT. They haven't been checked against measurements, and aren't rates of growth or etching.", "tables": [{"of": "From the gas over the saddle. It's for a free site and an ideal gas at 1 Torr, and holds while adsorbed molecules mostly desorb again. None is given where they would mostly fill the site.", "rates": [{"celsius": 25, "log10_per_second": {"r²SCAN+rVV10": -35.9, "rev-vdW-DF2": -37.4, "RPBE": -49.1}, "spread_in_decades": 1.5}, {"celsius": 250, "log10_per_second": {"r²SCAN+rVV10": -19.1, "rev-vdW-DF2": -20.0, "RPBE": -26.6}, "spread_in_decades": 0.9}, {"celsius": 600, "log10_per_second": {"r²SCAN+rVV10": -10.0, "rev-vdW-DF2": -10.5, "RPBE": -14.5}, "spread_in_decades": 0.5}]}, {"of": "From the path's start over the saddle. The molecule can desorb instead, so this doesn't rank gases by how readily they react.", "rates": [{"celsius": 25, "log10_per_second": {"r²SCAN+rVV10": -29.2, "rev-vdW-DF2": -29.3, "RPBE": null}, "spread_in_decades": 0.1}, {"celsius": 250, "log10_per_second": {"r²SCAN+rVV10": -11.2, "rev-vdW-DF2": -11.3, "RPBE": null}, "spread_in_decades": 0.1}]}, {"of": "Backwards from the path's end over the saddle.", "rates": [{"celsius": 25, "log10_per_second": {"r²SCAN+rVV10": -5.3, "rev-vdW-DF2": -3.0, "RPBE": -2.0}, "spread_in_decades": 2.3}, {"celsius": 250, "log10_per_second": {"r²SCAN+rVV10": 2.6, "rev-vdW-DF2": 3.9, "RPBE": 4.5}, "spread_in_decades": 1.3}, {"celsius": 600, "log10_per_second": {"r²SCAN+rVV10": 6.8, "rev-vdW-DF2": 7.6, "RPBE": 7.9}, "spread_in_decades": 0.8}]}]}, "states": {"about": "All of these are r²SCAN+rVV10's, unless a key names another method. An atom's number is its place in the cell, and a bonded neighbour is any atom within about 1.3 times the sum of the covalent radii, which at a saddle can be a mere contact. Energies count from the surface before the step, with any arriving gas far away. An imaginary wavenumber is from DFT's curvature along a direction that the optimiser's model gave, so its size is a lower limit. Stiff vibrations are the harmonic ones above 1300 cm⁻¹, of the atoms around the reacting bonds alone. Atoms' moments are Hirshfeld's. Where a molecule has no bound empty level, its LUMO is a state of its box. A d band's centre is taken from 10 eV below the Fermi level to 5 eV above. The dipole is the whole cell's, and is positive where its positive end is on top.", "in_order": [{"state": "the surface before the step", "is": "a minimum", "bonded_neighbours_Å": {"Au49": "9 Au at 2.90 to 2.92", "Au50": "9 Au at 2.90 to 2.92"}, "bader_charges_e": {"Au49": -0.03, "Au50": -0.03}, "work_function_eV": 5.26, "d_band_centres_from_the_fermi_level_eV": {"Au49": -3.68, "Au50": -3.68}, "dipole_e_Å": -0.01}, {"state": "the arriving gas", "is": "a molecule of CHF₃", "lengths_Å": {"F67–C65": 1.34}, "stiff_vibrations_per_cm": [1378, 1383, 3103], "bonded_neighbours_Å": {"C65": "H66 1.09, F68 1.34, F67 1.34, F69 1.34", "F67": "C65 1.34"}, "bader_charges_e": {"C65": 1.93, "F67": -0.67}, "homo_lumo_gap_eV": {"r²SCAN+rVV10": 9.86}}, {"state": "the path's start", "is": "a minimum", "energy_eV": -0.22, "lengths_Å": {"F67–C65": 1.34, "Au49–F67": 3.4, "Au50–C65": 3.74}, "stiff_vibrations_per_cm": [1365, 1375, 3023], "bonded_neighbours_Å": {"Au49": "9 Au at 2.90 to 2.92", "Au50": "9 Au at 2.90 to 2.92", "C65": "H66 1.10, F68 1.34, F69 1.34, F67 1.34", "F67": "C65 1.34"}, "bader_charges_e": {"Au49": -0.02, "Au50": -0.06, "C65": 1.91, "F67": -0.68, "sum over the atoms from the gas": -0.03}, "work_function_eV": 5.58, "dipole_e_Å": -0.21}, {"state": "the saddle", "is": "a saddle", "energy_eV": 2.31, "lengths_Å": {"F67–C65": 2.11, "Au49–F67": 2.43, "Au50–C65": 2.68}, "imaginary_wavenumber_per_cm": 434, "stiff_vibrations_per_cm": [1370, 3120], "bonded_neighbours_Å": {"Au49": "Au36 2.80, Au52 2.82, Au64 2.82, Au37 2.90, Au33 2.91, Au61 2.92, Au53 2.93", "Au50": "Au62 2.83, Au51 2.83, Au34 2.86, Au61 2.91, Au55 2.92, Au33 2.95, Au38 2.95", "C65": "H66 1.09, F69 1.29, F68 1.30", "F67": "none"}, "bader_charges_e": {"Au49": 0.1, "Au50": 0.06, "C65": 1.47, "F67": -0.64, "sum over the atoms from the gas": -0.35}, "moments_muB": {"cell": 0.43, "Au49": 0.0, "Au50": 0.01, "C65": 0.25, "F67": 0.04}, "work_function_eV": 5.08, "dipole_e_Å": 0.11}, {"state": "the path's end", "is": "a minimum", "energy_eV": 1.22, "lengths_Å": {"F67–C65": 3.34, "Au49–F67": 2.34, "Au50–C65": 2.11}, "stiff_vibrations_per_cm": [1342, 3049], "bonded_neighbours_Å": {"Au49": "F67 2.34, 8 Au at 2.79 to 3.11", "Au50": "C65 2.11, 9 Au at 2.91 to 3.00", "C65": "H66 1.09, F69 1.35, F68 1.35, Au50 2.11", "F67": "Au54 2.34, Au49 2.34"}, "bader_charges_e": {"Au49": 0.15, "Au50": 0.06, "C65": 1.19, "F67": -0.65, "sum over the atoms from the gas": -0.72}, "work_function_eV": 5.51, "dipole_e_Å": -0.16, "other_bonds_since_the_reactants": "Au54–F67 formed"}]}, "structures": {"about": "Positions in Å of the reacting groups and the atoms that hold them, with the vacuum along +z. The minima and saddles are r²SCAN+rVV10's. The slab is periodic in its plane, so two bonded atoms may be printed a cell apart.", "the path's start": "Au49 -0.02 6.70 13.10; Au50 -1.47 9.22 13.10; Au54 1.44 9.22 13.10; C65 -0.24 8.50 16.56; H66 -0.82 8.81 15.68; F67 0.88 7.85 16.17; F68 -0.96 7.67 17.32; F69 0.12 9.56 17.29", "the saddle": "Au49 0.00 6.55 13.06; Au50 -1.57 9.27 13.13; Au54 1.58 9.28 13.06; C65 -1.45 9.19 15.81; H66 -2.37 9.69 15.52; F67 0.14 8.30 14.75; F68 -1.63 8.04 16.38; F69 -0.58 9.95 16.39", "the path's end": "Au49 -0.10 6.57 13.08; Au50 -1.48 9.22 13.26; Au54 1.51 9.36 13.08; C65 -1.45 9.21 15.36; H66 -2.34 9.72 15.75; F67 1.36 7.58 14.60; F68 -1.44 7.94 15.82; F69 -0.35 9.83 15.83"}, "notes_on_the_results": {"doubts": ["The single point of the saddle has a force of 0.36 eV/Å, where the run that made its structure had 0.02. That run had no spin, and the single point has moments."]}, "run_times": ["search for the step's paths with the learned potential PET-MAD and D3(BJ) (69 atoms): 1,059 s on 16 vCPUs (Intel Xeon).", "starts for a second search with the learned potential PET-MAD and D3(BJ) (69 atoms): 169 s on 8 vCPUs (AMD EPYC).", "searches for saddles and their ends with a learned potential, and not DFT (69 atoms): 211 s on one shared H100.", "single points on a second search's paths with the learned potential PET-MAD and D3(BJ) (69 atoms): 53 s on 4 vCPUs (AMD EPYC).", "r²SCAN+rVV10 relaxation, with the learned potential PET-MAD choosing the steps, 7 runs (64 to 69 atoms): 129 to 646 s each on 16 vCPUs (AMD EPYC, AMD EPYC 9755, Intel Xeon 6975P-C, Intel Xeon Platinum 8488C).", "r²SCAN+rVV10 single point, with a search for lower electronic states, 9 runs (64 to 69 atoms): 792 to 5,159 s each on 16 vCPUs (AMD EPYC, AMD EPYC 9755, Intel Xeon, Intel Xeon 6975P-C, Intel Xeon Platinum 8488C).", "r²SCAN+rVV10 relaxation of a molecule in the DFT code, with the learned potential PET-MAD choosing the steps (5 atoms): 20 s on 8 vCPUs (AMD EPYC).", "r²SCAN+rVV10 single point of a molecule in the DFT code, with a search for lower electronic states (5 atoms): 22 s on 8 vCPUs (AMD EPYC).", "r²SCAN+rVV10 search for saddles and their ends in the DFT code, with the learned potential PET-MAD choosing the steps (69 atoms): 16,918 s on 16 vCPUs (Intel Xeon).", "a run of the DFT code that needed more memory, 2 runs (69 atoms): 458 to 1,197 s each on 16 vCPUs (AMD EPYC, AMD EPYC 9755).", "r²SCAN+rVV10 single point, with a search for lower electronic states (69 atoms): 1,174 s on 32 vCPUs (Intel Xeon).", "rev-vdW-DF2 single point, with a search for lower electronic states (69 atoms): 481 s on 32 vCPUs (AMD EPYC 9755).", "RPBE single point, with a search for lower electronic states, 2 runs (64 to 69 atoms): 702 to 1,165 s each on 16 vCPUs (Intel Xeon, Intel Xeon 6975P-C).", "rev-vdW-DF2 single point of a molecule in the DFT code, with a search for lower electronic states (5 atoms): 11 s on 8 vCPUs (AMD EPYC).", "RPBE single point of a molecule in the DFT code, with a search for lower electronic states (5 atoms): 7 s on 8 vCPUs (AMD EPYC).", "rev-vdW-DF2 single point, with a search for lower electronic states (64 atoms): 655 s on 16 vCPUs (Intel Xeon 6975P-C).", "rev-vdW-DF2 single points on 3 structures in the DFT code, with a search for lower electronic states (69 atoms): 1,999 s on 32 vCPUs (Intel Xeon).", "RPBE single points on 3 structures in the DFT code, with a search for lower electronic states (69 atoms): 2,246 s on 32 vCPUs (Intel Xeon).", "r²SCAN+rVV10 force constants by finite differences in the DFT code, 4 runs (64 to 69 atoms): 1,070 to 7,474 s each on 16 vCPUs (Intel Xeon).", "r²SCAN+rVV10 force constants by finite differences in the DFT code (5 atoms): 59 s on 8 vCPUs (AMD EPYC)."]}